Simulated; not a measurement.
{"formula": "Ni3Sn2", "space_group": "Pnma", "property": "core-level shift in X-ray photoemission", "of": {"line": "Sn 3d", "reference": "white tin, in space group 141"}, "method": {"name": "r²SCAN without spin–orbit coupling, with a core electron lifted to the Fermi level on one atom in a supercell of 40 atoms, and the valence electrons relaxed (ΔSCF). Our own script subtracts the reference crystal's result", "program": "VASP 6.6.1", "known_error": "In our tests on 43 lines of metals it missed the measured shifts by 0.3 eV on average, and Pd's and Pt's in intermetallics were about 0.6 too high."}, "notes": ["The sites of Sn are numbered as the structure lists them, and a value without a site is the mean over its atoms.", "A positive shift is a higher binding energy than the reference's. The initial-state part is from the level's depth in the ground state, and the screening part is positive where the hole is screened less well than in the reference. Satellites, vibrations and surfaces are left out.", "The level's depth is from the crystal's own cell, and the screening part from two runs of the supercell with the same settings, with the hole and without. There the hole's atom is a species of its own, and the others may have softer PAW files.", "The reference was calculated at its measured structure."], "caution": "The crystal's structure or ground state is in some doubt; see the notes after the results.", "values": {"binding_energy_from_the_fermi_level_eV": 484.92, "binding_energy_shift_eV": 0.02, "initial_state_part_eV": -0.18, "screening_part_eV": 0.2, "binding_energy_from_the_fermi_level_by_site_eV": {"Sn1": 484.89, "Sn2": 484.96}, "binding_energy_shift_by_site_eV": {"Sn1": -0.01, "Sn2": 0.06}, "initial_state_part_by_site_eV": {"Sn1": -0.22, "Sn2": -0.13}, "screening_part_by_site_eV": {"Sn1": 0.21, "Sn2": 0.19}, "counted_from": "the Fermi level", "reference_counted_from": "the Fermi level"}, "structure": {"cell": {"a": 7.094, "b": 5.159, "c": 8.115}, "sites": [["Ni", "4c", 0.0921, 0.25, 0.1277], ["Ni", "8d", 0.2356, 0.5042, 0.876], ["Sn", "4c", 0.4039, 0.25, 0.6407], ["Sn", "4c", 0.4393, 0.25, 0.0963]], "relaxed_in": "r²SCAN", "starting_structure": "a calculated one from the Materials Project"}, "ground_state": {"method": "r²SCAN", "program": "our DFT code", "energy_above_hull_meV_per_atom": 0, "magnetic_order": "none"}, "notes_on_the_results": {"notes": ["The remaining notes are on the crystal's structure and ground state.", "Learned potentials relaxed some other structures of this formula and put them higher, and DFT didn't calculate them, so one may still be lower."]}, "run_times": {"this_property": ["VASP, r²SCAN ground state with its core levels, 2 runs: 51 s (2 atoms, 4,320 k-points) and 16 min (20 atoms, 280 k-points) on 16 vCPUs.", "VASP, r²SCAN ΔSCF core-level binding energy from a ground state and a core-hole run, 3 runs: from 2.8 min (32 atoms, 3×3×3 k-mesh) to 9.5 min (40 atoms, 45 k-points) on 16 vCPUs, summing to 22 min.", "Together these used 10 vCPU-hours.", "Its runs, timed or not, include those on its reference."]}}